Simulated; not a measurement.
{"formula": "NiRh3Se8", "space_group": "C2/m", "property": "relaxed structure and formation energy", "method": {"name": "r²SCAN+rVV10", "program": "dft", "known_error": "On layered crystals in our tests, it missed measured formation enthalpies by 0.08 eV per atom and volumes by 1.9% on average. Its competing phases and elements may have used any of our builds. Put on one zero, their energies agreed within 0.13 meV per atom in nine of ten, but about one magnetic run in fifty ended in another state."}, "notes": ["A learned potential took the relaxation's first steps, and DFT finished it. No distortion of lower symmetry was looked for, except any that an order of spins or orbitals brings, so the crystal may be unstable against one.", "The hull is built from a list of measured and predicted phases of these elements, in the same method. Most of those were relaxed by a learned potential and then loosely by DFT, which in a few left the potential's cell as it was.", "In our tests the cohesive energies of 22 transition metals missed by 0.4 eV per atom on average, and a compound carries its elements' errors in proportion.", "The states at the Fermi level are averaged over about 0.1 eV.", "A label such as Rh1 counts that element's sites, in the structure's order.", "The formation energy is relative to ferromagnetic fcc Ni, fcc Rh and trigonal Se.", "Our list of phases has no other structure of this formula, so none was compared."], "structure": {"cell": {"a": 10.038, "b": 7.265, "c": 8.044, "beta": 128.76}, "sites": [["Ni", "2a", 0, 0, 0], ["Rh", "2b", 0, 0.5, 0], ["Rh", "4f", 0.25, 0.25, 0.5], ["Se", "4i", 0.0352, 0, 0.3238], ["Se", "4i", 0.4647, 0, 0.6664], ["Se", "8j", 0.2063, 0.2431, 0.1624]], "relaxed_in": "r²SCAN+rVV10", "before_relaxation": {"source": "a calculated one from the Alexandria database", "space_group": "C2/m", "cell": {"a": 10.149, "b": 7.373, "c": 8.123, "beta": 128.46}, "sites": [["Ni", "2a", 0, 0, 0], ["Rh", "2b", 0, 0.5, 0], ["Rh", "4f", 0.25, 0.25, 0.5], ["Se", "4i", 0.0376, 0, 0.3253], ["Se", "4i", 0.4628, 0, 0.6647], ["Se", "8j", 0.2043, 0.2432, 0.1608]]}}, "values": {"formation_energy_eV_per_atom": -0.43, "energy_above_hull_meV_per_atom": 51, "cohesive_energy_eV_per_atom": 4.1, "band_gap_eV": 0.0, "states_at_fermi_level_per_eV_per_atom": 0.47, "unenhanced_sommerfeld_coefficient_mJ_per_K2_per_mol_of_atoms": 1.1, "density_g_per_cm3": 7.25, "volume_Å3_per_atom": 19.06, "magnetic_order": "none", "dimensions_of_bonding": 2, "is_polar": false, "nearest_neighbours_Å": {"Ni–Se": 2.39, "Rh–Se": 2.47}, "neighbours": {"Ni": "6 Se (4 at 2.39 and 2 at 2.40 Å) [NiSe₆ octahedron, angles 85 to 95°]", "Rh1": "6 Se (4 at 2.47 and 2 at 2.48 Å) [RhSe₆ octahedron, angles 82 to 98°]", "Rh2": "6 Se (4 at 2.47 and 2 at 2.48 Å) [RhSe₆ octahedron, angles 82 to 98°]", "Se1": "1 Ni at 2.40 Å and 2 Rh at 2.48 Å", "Se2": "3 Rh (2 at 2.47 and 1 at 2.48 Å)", "Se3": "1 Ni at 2.39 Å and 2 Rh at 2.47 Å"}, "shortest_distances_of_other_pairs_Å": {"Ni–Rh": 3.62, "Rh–Rh": 3.62}, "lowest_mixture_of_other_formulas": [{"formula": "RhSe2", "space_group": "Pnma", "share_of_atoms": 0.5, "formation_energy_eV_per_atom": -0.525, "structure_is_from": "the Materials Project"}, {"formula": "Rh3Se8", "space_group": "R-3", "share_of_atoms": 0.306, "formation_energy_eV_per_atom": -0.474, "structure_is_from": "the Materials Project"}, {"formula": "Ni3Se4", "space_group": "Fd-3m", "share_of_atoms": 0.194, "formation_energy_eV_per_atom": -0.378, "structure_is_from": "the Materials Project"}], "energy_above_that_mixture_meV_per_atom": 51}, "notes_on_the_results": {"notes": ["Through its 6 Se, Ni shares edges with 6 Rh. Through its 6 Se, each Rh shares edges with 2 Ni and 4 Rh.", "The strongest bonds, judged by their lengths, form layers, and the shortest contact between those is Se–Se at 3.17 Å.", "No lower state came from starting with parallel or opposed spins."]}, "run_times": {"relaxation_and_ground_state": ["The learned potential PET-OMat, first guess at the structure, which DFT may not use (12 atoms): 10 s on 4 vCPUs (AMD EPYC).", "r²SCAN+rVV10 single point (12 atoms, 45 k-points, spin-polarised): 23 s on 4 vCPUs (AMD EPYC).", "r²SCAN+rVV10 single point, 10 runs (light settings): from 6 s (12 atoms, 150 k-points) to 35 s (24 atoms, 80 k-points, spin-polarised) on 16 vCPUs (AMD EPYC), summing to 2.5 min.", "r²SCAN+rVV10 relaxation, 2 runs (12 atoms): 21 s (175 k-points, 7 steps) and 27 s (384 k-points, 4 steps) on 16 vCPUs (AMD EPYC).", "r²SCAN+rVV10 single point with band energies (12 atoms, 192 k-points, bands at 284 k-points): 26 s on 16 vCPUs (AMD EPYC).", "Together these used 62 vCPU-minutes."]}}